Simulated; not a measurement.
{"formula": "Rb2Ag4S3", "space_group": "C2/m", "property": "orbital make-up of the electronic states", "method": {"name": "r²SCAN, with Löwdin's projections of the states", "program": "our DFT code", "known_error": "In our tests on 61 crystals, our DFT code and VASP agreed within 0.05 eV on a centre and 1 point on a share nine times in ten, but another choice of orbitals often changes a share by 10 to 60% of itself, and typically moves a centre by 0.1 eV, or by 0.3 for an early metal's d and 0.7 for a metal's p."}, "notes": ["Our DFT code projects the states on free atoms' orbitals, made orthogonal by Löwdin's method, and our own script averages over energy, so counts and shares are approximate.", "A shell's centre is the mean energy of the middle 80% of its filled states, over all its element's atoms, and its marks are the means around their 10% and 90% points. Its count includes its share of the bonds, so a formally empty shell has one too.", "Energies are from the valence-band top, and states are counted down to −12 eV, or −17 for Rb 4p and S 3p. A shell may have gaps between its marks, so its centre is a mean and needn't be a level. Weight in a distant band can pull a mark far out, and the centre too.", "The shares of the highest filled and the lowest empty state are means over any states that are degenerate with them. Those within 0.3 eV can differ, since a flatter band nearby can outweigh that state.", "These states are calculated without spin–orbit coupling, which would split Rb 4p.", "The remaining notes are on the crystal's structure and ground state.", "r²SCAN puts Cu's and Ag's filled d levels too high, so such a compound's gap is typically 0.6 to 1.1 eV too narrow, and can close."], "caution": "Some of these results are doubtful; see the notes after them.", "structure": {"cell": {"a": 18.093, "b": 4.3, "c": 11.851, "beta": 108.39}, "sites": [["Rb", "4i", 0.1688, 0, 0.3407], ["Rb", "4i", 0.3113, 0, 0.1581], ["Ag", "4i", 0.0841, 0, 0.5833], ["Ag", "4i", 0.0873, 0, 0.0079], ["Ag", "4i", 0.4813, 0, 0.8688], ["Ag", "4i", 0.4882, 0, 0.6258], ["S", "4i", 0.0324, 0, 0.7742], ["S", "4i", 0.347, 0, 0.8929], ["S", "4i", 0.3614, 0, 0.4596]], "relaxed_in": "r²SCAN", "starting_structure": "a calculated one from the Materials Project"}, "values": {"filled_shells": {"Rb 4p": {"electrons_per_atom": 6.0, "centre_eV": -11.32, "lower_mark_eV": -11.6, "upper_mark_eV": -11.1}, "Ag 4d": {"electrons_per_atom": 9.8, "centre_eV": -4.05, "lower_mark_eV": -5.2, "upper_mark_eV": -2.4}, "S 3p": {"electrons_per_atom": 5.1, "centre_eV": -2.7, "lower_mark_eV": -5.3, "upper_mark_eV": -0.9}}, "shares_within_0.3_eV_of_the_valence_band_top_percent": {"S 3p": 67, "Ag 4d": 29, "the rest": 4}, "shares_within_0.3_eV_of_the_conduction_band_bottom_percent": {"S 3p": 36, "Ag 4d": 9, "the rest": 55}, "shares_of_the_highest_filled_state_percent": {"S 3p": 71, "Ag 4d": 28, "the rest": 1}, "shares_of_the_lowest_empty_state_percent": {"S 3p": 29, "Ag 4d": 9, "the rest": 63}}, "ground_state": {"method": "r²SCAN", "program": "our DFT code", "energy_above_hull_meV_per_atom": 1, "magnetic_order": "none"}, "notes_on_the_results": {"notes": ["The highest energy at which Rb 4p holds most of the states is −11.00 eV, and the next band begins 5.25 eV above that.", "The rest of the states lies in shells that aren't named, such as most elements' outer s, or in no orbital, as between the atoms. At the conduction-band bottom it is so large that the named shells are a poor description. Most metals' empty p shells aren't projected on, so their neighbours' counts and shares take in part of that weight."]}, "run_times": {"this_property": ["Our DFT code, r²SCAN single point with density of states (18 atoms, 147 k-points, 845-point k-mesh for the density of states): 78 s on 16 vCPUs (AMD EPYC)."]}}